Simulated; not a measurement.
{"formula": "K3VO3S", "space_group": "P2_1/m", "property": "Seebeck coefficient against doping and temperature", "of": {"carriers": "electrons"}, "method": {"name": "Boltzmann equation at a constant relaxation time, on r²SCAN's bands with spin–orbit coupling", "program": "The DFT code and BoltzTraP2 26.3.1", "known_error": "In our only tests with gaps over 1 eV in r²SCAN, on three oxides and TiCoSb, whose gaps reach 2.2 eV, it fell short of all 14 measured coefficients, typically by a third. Our checks add no k-points between the lines that a note describes, so a value can occasionally be off by several times what they show, above all where many bands cross near an edge, as in a supercell."}, "notes": ["Each mass is that of one parabolic band with as many electrons and the same conductivity or Seebeck coefficient.", "The values without an axis are for grains of all orientations side by side. In so low a symmetry the axes are the conductivity's principal ones, which are found anew at each doping and temperature.", "While one sign of carrier conducts, the coefficient depends on how the relaxation time changes with energy, and not on its length. The second set of values has scattering in proportion to the density of states, which in doped crystals missed measurements by more, nearly always falling short, and sometimes had the wrong sign.", "Doping only moves the Fermi level in the static crystal's bands, which is crude at 10²¹ per cm³. Phonon drag and polarons are left out, and whether the crystal can be so doped or so heated isn't calculated.", "The remaining notes are on the crystal's structure and ground state.", "In a chromate or an alkali metal's vanadate, the gap in r²SCAN can be too wide, as four were by 15 to 23% in our tests."], "caution": "Some of these results are doubtful; see the notes after them.", "values": {"net_doping_per_cm3": [1e+18, 1e+19, 1e+20, 1e+21], "seebeck_coefficient_microvolt_per_K": {"300 K": [-754, -556, -358, -165], "600 K": [-810, -612, -413, -214], "900 K": [-836, -637, -438, -239]}, "seebeck_coefficient_with_scattering_by_density_of_states_microvolt_per_K": {"300 K": [-681, -483, -288, -111], "600 K": [-774, -576, -378, -183], "900 K": [-815, -617, -418, -221]}, "seebeck_coefficient_by_axis_microvolt_per_K": {"best conducting": {"300 K": [-758, -560, -362, -166], "600 K": [-807, -609, -410, -210], "900 K": [-832, -633, -434, -234]}, "second": {"300 K": [-757, -559, -362, -168], "600 K": [-817, -619, -420, -222], "900 K": [-845, -646, -448, -249]}, "third": {"300 K": [-740, -542, -345, -157], "600 K": [-804, -606, -408, -209], "900 K": [-828, -630, -431, -231]}}, "conductivity_over_relaxation_time_1e18_per_ohm_m_s": {"300 K": [0.0042, 0.042, 0.41, 3.6], "600 K": [0.0023, 0.023, 0.23, 2.1], "900 K": [0.0015, 0.015, 0.15, 1.4]}, "conductivity_over_relaxation_time_by_axis_1e18_per_ohm_m_s": {"best conducting": {"300 K": [0.006, 0.06, 0.6, 5.3], "600 K": [0.0033, 0.033, 0.33, 3.0], "900 K": [0.0022, 0.022, 0.22, 2.0]}, "second": {"300 K": [0.004, 0.04, 0.39, 3.4], "600 K": [0.0023, 0.023, 0.22, 2.1], "900 K": [0.0016, 0.016, 0.16, 1.5]}, "third": {"300 K": [0.0025, 0.025, 0.24, 2.0], "600 K": [0.0013, 0.013, 0.13, 1.1], "900 K": [0.00084, 0.0084, 0.084, 0.78]}}, "fermi_level_above_the_conduction_band_bottom_eV": {"300 K": [-0.17, -0.11, -0.05, 0.02], "600 K": [-0.4, -0.28, -0.16, -0.03], "900 K": [-0.65, -0.47, -0.29, -0.1]}, "conductivity_mass_in_electron_masses": {"300 K": [6.7, 6.8, 6.9, 7.9], "600 K": [12, 12, 12, 14], "900 K": [18, 18, 18, 20]}, "seebeck_mass_in_electron_masses": {"300 K": [7.5, 7.5, 7.5, 7.0], "600 K": [5.8, 5.8, 5.8, 5.4], "900 K": [4.7, 4.7, 4.7, 4.4]}, "highest_power_factor_over_relaxation_time_1e10_W_per_m_K2_s": {"300 K": 9.9, "600 K": 9.5, "900 K": 8.2}, "doping_at_that_power_factor_per_cm3": {"300 K": 8e+20, "600 K": 1e+21, "900 K": 1e+21}, "seebeck_coefficient_at_that_power_factor_microvolt_per_K": {"300 K": -187, "600 K": -214, "900 K": -239}, "gap_of_these_bands_eV": 3.41}, "structure": {"cell": {"a": 6.595, "b": 5.872, "c": 8.77, "beta": 103.12}, "sites": [["K", "2e", 0.1865, 0.25, 0.0313], ["K", "2e", 0.2551, 0.25, 0.4996], ["K", "2e", 0.7194, 0.25, 0.223], ["V", "2e", 0.8019, 0.25, 0.709], ["O", "2e", 0.6891, 0.25, 0.5157], ["O", "4f", 0.0485, 0.5161, 0.2425], ["S", "2e", 0.5556, 0.25, 0.8475]], "relaxed_in": "r²SCAN", "starting_structure": "a calculated one from the Materials Project"}, "ground_state": {"method": "r²SCAN", "program": "dft", "energy_above_hull_meV_per_atom": 0, "magnetic_order": "none"}, "notes_on_the_results": {"notes": ["The electrons are so heavy that they may hop rather than move in bands, which the calculation assumes.", "The bands have a gap of 3.41 eV, against a gap of 3.41 eV without spin–orbit coupling.", "Within 0.3 eV of their bottom, the conduction bands have minima at Γ (one valley), at the zone-boundary point k = (0.5, 0.5, 0) (one valley, shared by 2 bands, 0.02 eV higher), at the zone-boundary point k = (0, 0, 0.5) (one valley, 0.11 eV higher), at Γ (one valley, 0.14 eV higher) and further off at other points. Here k is in the reciprocal axes of the conventional cell. Valleys with a barrier of under 15 meV between them count as one. Where two bands cross, the interpolation can make the crossing look like a valley.", "The sums count the calculated bands' states within 1.2 eV of the band edges, with BoltzTraP2's limit on the Fermi function's argument (fd._FD_XMAX) set to 60. For the second set, our script finds the mean squared velocity at each energy in bins of 0.005 meV, on up to eight randomly shifted k-meshes.", "BoltzTraP2 interpolated the bands from 181 k-points that symmetry leaves distinct, and misses further points near the edges by about 1 meV. The crystal's lattice planes lie up to 8.5 Å apart, so each k-point near a band edge was put on a line of 12 across the zone, at right angles to those planes. As a check, the sums were repeated with lines of half as many, and with a Fourier series that is smoother from one line to the next, each time with other random shifts. That changes the given tables of Seebeck coefficients and conductivities by 2% or less, with a coefficient's size taken as at least 86 μV/K and at most 500.", "The highest power factor is sought among the dopings of 10¹⁷ to 10²¹ per cm³ that give the coefficient the carriers' own sign, and leave the Fermi level within 0.5 eV of the gap. At 600 and 900 K it is still rising at one of those limits."]}, "run_times": {"this_property": ["r²SCAN+SOC single point with band energies, 2 runs (16 atoms, 36 k-points): 21 s (bands at 39 k-points) and 22 s (bands at 49 k-points) on 16 vCPUs (AMD EPYC).", "r²SCAN+SOC single point with band energies (16 atoms, 36 k-points, bands at 139 k-points): 79 s on 16 vCPUs (Intel Xeon).", "BoltzTraP2, band interpolation and Boltzmann transport, 3 runs (16 atoms, 13 bands): from 12 s (94 irreducible k-points) to 20 s (181 irreducible k-points) on 4 vCPUs (AMD EPYC), summing to 50 s.", "BoltzTraP2, band interpolation and search for valleys (16 atoms, 13 bands, 48 irreducible k-points): 2 s on 4 vCPUs (Intel Xeon).", "Together these used 36 vCPU-minutes."]}}